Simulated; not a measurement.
{"formula": "VAu5", "space_group": "Cmmm", "property": "surface energy and work function", "of": {"face": "(0 0 1)", "terminations": ["VAu2, with 3 Au at 2.01 Å beneath it as cut", "3 Au, with VAu2 at 2.02 Å beneath it as cut"]}, "method": {"name": "r²SCAN on a slab", "program": "dft", "known_error": "In our r²SCAN tests on four faces of Fe and Ni, work functions were 0.25 to 1.0 eV too low, and Fe's mean surface energy matched measurement; other magnets' are untested."}, "notes": ["The slab was started in the crystal's magnetic order, and no other was tried at the face.", "The surface stress is rough: in our test on one face of a metal, it went from 0.8 to 1.9 N/m with the mesh and the thickness.", "The moments are sizes, for each element's outermost atoms, however deep those lie. Each is within a sphere whose radius is about 0.4 of its atom's shortest bond, so a change in that bond at the face changes the value by that alone.", "The cut breaks 31.2 Au–Au (2.84 to 2.94 Å) and 15.6 V–Au (2.84 to 2.90 Å) bonds per nm², for the two new faces together.", "The slab's two sides differ, so its energy and stress are their means, and any pair of numbers is in the order of the terminations.", "The slab is bare and stoichiometric. A learned potential (PET-OMat) chose its cut and starting positions, from which r²SCAN relaxed it, with its middle held. A reconstruction may have been missed, and no other thickness was tried.", "The values leave out spin–orbit coupling.", "The remaining notes are on the crystal's structure and ground state.", "r²SCAN can give a metal moments that are too large, or that the real one lacks, and can choose the wrong order."], "values": {"mean_surface_energy_J_per_m2": 1.21, "work_function_eV": [4.48, 4.87], "mean_tensile_surface_stress_averaged_over_directions_N_per_m": 2.2, "outer_atoms_move_out_from_slab_middle_A": [{"V": -0.04, "Au": 0.04}, {"Au": -0.05}], "moment_within_spheres_of_topmost_atoms_μB": [{"V": 2.7}, {"V": 2.46}], "their_moment_within_spheres_in_the_crystal_μB": [{"V": 2.54}, {"V": 2.54}]}, "structure": {"cell": {"a": 4.17, "b": 12.298, "c": 4.03}, "sites": [["V", "2a", 0, 0, 0], ["Au", "2c", 0.5, 0, 0.5], ["Au", "4i", 0, 0.337, 0], ["Au", "4j", 0, 0.1628, 0.5]], "relaxed_in": "r²SCAN", "starting_structure": "a calculated one from the Alexandria database", "slab": {"atoms": 36, "thickness_A": 12.1, "surface_cell": {"a": 6.49, "b": 8.34, "gamma": 108.7}}}, "ground_state": {"method": "r²SCAN", "program": "dft", "energy_above_hull_meV_per_atom": 39, "magnetic_order": "antiferromagnetic"}, "notes_on_the_results": {"notes": ["Another cut of this face gives 1.26 J/m²."]}, "run_times": {"this_property": ["The learned potential PET-OMat, first guess at the structure, which DFT may not use (12 atoms): 7 s on 4 vCPUs (AMD EPYC).", "The learned potential PET-OMat, screening and relaxations of candidate slabs, 3 runs (at most 96 atoms): from 34 s (1 face) to 3.5 min (13 faces) on 16 vCPUs (AMD EPYC), summing to 5.2 min.", "r²SCAN relaxation in a fixed cell, 6 runs (spin-polarised, cell with vacuum): from 1.9 min (24 atoms, 49 k-points, 4 steps) to 8.5 min (72 atoms, 15 k-points, 5 steps) on 16 vCPUs, summing to 25 min.", "r²SCAN single point, 10 runs (spin-polarised): from 57 s (12 atoms, 1,100 k-points) to 9.2 min (36 atoms, 63 k-points, cell with vacuum) on 16 vCPUs, summing to 40 min.", "Together these used 19 vCPU-hours.", "These runs were for 6 cuts of its faces together."]}}